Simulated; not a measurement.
{"formula": "VNiAl", "space_group": "Cmcm", "property": "magnetic ground state among collinear orders", "method": {"name": "r²SCAN", "program": "dft", "known_error": "On metals of V to Ni other than oxides and halides in our tests, it told rightly whether a magnet has a net moment or is an antiferromagnet in 82 of 96, made strong magnets' net moments 14% too large on average, and gave moments to 13 of 22 that have no magnetic order. Its competing phases and elements may have used one too. Put on one zero, their energies agreed within 0.13 meV per atom in nine of ten, but about one magnetic run in fifty ended in another state."}, "notes": ["The moments are spins alone, and a site's is that within a sphere whose radius is about 0.4 of its atom's shortest bond.", "Plain r²SCAN's moments in the antiferromagnetic metals that we tested were about right where the measured ones are large, but 1 to 2 μB too high where those are about 2 μB or less. Plain r²SCAN also gives moments, small or large, to many metals that have no magnetic order."], "caution": "Some of these results are doubtful; see the notes after them.", "values": {"magnetic_order": "antiferromagnetic", "kind_of_order_is_decided_in_this_method": true, "net_moment_μB_per_formula_unit": 0.0, "site_moments_μB": {"V": [0.89, -0.89], "Ni": [0.1, -0.1]}, "list_of_orders": [{"order": "the ground state's order (spins opposed in all of the V–V pairs at 2.48 Å)", "energy_meV_per_magnetic_atom": -10.5}, {"order": "no moments", "energy_meV_per_magnetic_atom": 0}]}, "structure": {"cell": {"a": 3.05, "b": 12.519, "c": 3.914}, "sites": [["V", "4c", 0, 0.2459, 0.25], ["Ni", "4c", 0, 0.5808, 0.25], ["Al", "4c", 0, 0.921, 0.25]], "relaxed_in": "r²SCAN", "starting_structure": "a calculated one from the Alexandria database"}, "ground_state": {"method": "r²SCAN", "program": "dft", "energy_above_hull_meV_per_atom": 29}, "notes_on_the_results": {"notes": ["By their coarse meshes of k-points, the list's energies can be several meV off.", "Spins are opposed in all of the V–V pairs at 2.48 Å and in none at 3.05 Å. The spins form alternating (001) layers, 2.0 Å apart.", "This is the lowest state found from ten collinear starts. The list's distances and energies, per V, are from rougher runs with fewer k-points, on the structure relaxed from parallel spins. With the two compared states relaxed and with the full k-points, this state lies 14.6 meV per V below the state without moments."]}}